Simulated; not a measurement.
{"material": "amorphous Hf₆₀Al₁₆Zr₁₆Si₈ oxide", "nominal_atomic_percent": {"Al": 5.48, "Hf": 20.55, "O": 65.75, "Si": 2.74, "Zr": 5.48}, "how_its_cells_were_made": "The learned potential PET-MAD-S 1.6 cooled 6 melts of about 101 atoms (starting temperature 4200 to 4500 K) at 93 to 99 K/ps, with its pressure corrected to DFT's, to 45% of their starting temperature, and then to 300 K in a few ps. VASP, in r²SCAN+rVV10 without spin, then relaxed each glass's atoms and volume at 0 K. Springs kept the hot anions from pairing. So fast a quench leaves more disorder than a real glass has, and the composition may really crystallise or unmix.", "cell": "Number 4 of 6. One cell's values scatter about the glass's.", "atoms_in_the_cell": {"Al": 6, "Hf": 20, "O": 65, "Si": 3, "Zr": 5}, "structure": {"method": "A learned potential's quench, last relaxed in r²SCAN+rVV10 by our DFT code.", "cubic_cell_side_angstrom": 10.606, "positions_angstrom": {"Al": [[10.07, 7.18, 4.79], [2.18, 3.16, 0.82], [4.73, 4.45, 9.58], [7.58, 10.05, 5.45], [6.35, 5.17, 4.1], [3.52, 6.97, 0.48]], "Hf": [[1.03, 1.41, 5.85], [4.0, 0.3, 6.06], [4.51, 7.94, 8.55], [9.0, 8.66, 7.77], [6.68, 1.37, 9.82], [5.83, 3.24, 7.14], [1.64, 5.85, 3.17], [7.47, 4.0, 1.52], [9.66, 1.41, 3.14], [2.04, 8.1, 6.06], [10.6, 0.7, 9.98], [9.16, 4.0, 5.0], [6.23, 1.77, 4.15], [7.29, 6.09, 9.6], [8.84, 1.88, 7.3], [6.56, 6.6, 6.53], [10.48, 5.75, 7.62], [1.34, 8.58, 9.59], [4.56, 10.26, 1.42], [3.27, 4.93, 5.98]], "O": [[3.75, 9.0, 5.29], [1.23, 2.27, 10.24], [8.77, 5.12, 0.14], [7.19, 2.2, 0.88], [0.13, 10.43, 3.75], [6.18, 4.81, 0.15], [2.8, 1.39, 4.66], [0.38, 1.71, 7.81], [0.7, 4.66, 9.08], [7.47, 2.91, 5.79], [9.75, 1.96, 5.41], [10.42, 7.7, 6.44], [3.21, 3.81, 10.21], [4.54, 6.86, 6.87], [6.45, 10.16, 0.3], [3.32, 1.52, 7.85], [4.48, 0.85, 10.27], [10.38, 7.13, 9.24], [0.16, 6.83, 1.97], [6.87, 1.52, 7.75], [2.98, 6.57, 4.69], [7.83, 5.5, 5.19], [5.65, 8.78, 2.43], [4.88, 2.19, 5.68], [0.77, 2.49, 3.77], [8.98, 8.09, 3.83], [8.39, 9.35, 9.54], [2.51, 8.16, 8.01], [8.75, 10.49, 6.72], [1.71, 6.02, 6.77], [1.28, 4.52, 1.55], [7.57, 8.39, 6.11], [6.48, 5.04, 8.02], [10.54, 5.48, 4.54], [8.51, 6.52, 7.8], [8.82, 3.32, 3.08], [2.16, 10.51, 9.56], [5.9, 6.98, 4.26], [7.36, 5.75, 2.62], [8.56, 9.17, 1.66], [7.93, 0.53, 4.0], [6.16, 3.63, 3.21], [1.0, 7.85, 4.09], [2.75, 4.13, 4.0], [3.9, 8.61, 10.52], [1.88, 6.84, 10.55], [0.01, 9.66, 8.52], [5.59, 2.93, 9.18], [5.19, 0.92, 2.76], [0.51, 9.48, 0.6], [9.96, 1.1, 1.26], [8.81, 1.49, 9.34], [5.9, 10.56, 5.39], [4.47, 10.0, 8.02], [9.57, 4.04, 7.02], [3.89, 4.21, 7.8], [5.36, 4.81, 5.59], [3.38, 6.55, 2.18], [6.49, 7.7, 8.46], [4.44, 6.24, 9.76], [1.85, 10.22, 6.27], [7.16, 7.54, 0.51], [3.13, 9.37, 2.48], [2.85, 2.22, 2.09], [1.88, 3.3, 6.39]], "Si": [[2.39, 2.56, 3.58], [7.66, 9.1, 0.31], [3.57, 0.39, 9.01]], "Zr": [[7.33, 7.68, 2.74], [4.11, 8.01, 3.58], [2.02, 3.16, 8.46], [0.17, 5.73, 0.23], [10.58, 8.96, 2.46]]}}, "density": {"method": "The volume that VASP's r²SCAN+rVV10 gave after the learned potential's quench.", "known_error": "It was 4% from the measured density (root mean square) in 45 oxide glasses and dense films.", "g_per_cm3": 7.39}, "thermal_conductivity": {"method": "Calculated by the harmonic theory of Allen and Feldman, in r²SCAN+rVV10 without spin, by our plane-wave PAW DFT code. That relaxed the cell's atoms again at its volume, to 0.003 eV/Å, and found its force constants by perturbation theory, at 500 eV and Γ. They were interpolated to 4×4×4 wavevectors, with the long-ranged forces of the Born charges. A mode's diffusivity sums its couplings to the others by the heat flux, and we gave that sum's delta function a Gaussian's standard deviation of 1.2 meV, which is four spacings of the lower half of the modes. The modes have Bose–Einstein statistics, and the structure is frozen at every temperature. Anharmonicity, the long free paths of sound waves, any electrons' heat and a film's interfaces are left out.", "known_error": "It usually reads low, and it failed its check on films. For about 55 bulk oxide glasses at room temperature, it gave a median 0.8 of the measured value, and 0.65 to 1.1 for eight in ten. About a quarter of those were measured as diffusivities, which we multiplied by our own heat capacities. For 19 oxide and nitride films the median was 0.8 too, but that range was 0.5 to 1.6, and it predicted the changes between one laboratory's films no better than assuming none. In–Zn and In–Ga–Zn oxides read 0.45 to 0.75, and no oxide of Hf or Zr could be checked. Other temperatures are nearly unchecked, and the cold values can be much lower still, as Si₃N₄'s was at 100 K.", "at_300_k_w_per_m_k": 0.824, "along_x_y_and_z_at_300_k_w_per_m_k": [0.772, 0.814, 0.886], "by_temperature_w_per_m_k": {"100 K": 0.381, "150 K": 0.54, "200 K": 0.664, "250 K": 0.757, "300 K": 0.824, "400 K": 0.91, "500 K": 0.958, "600 K": 0.988}}, "dielectric_response": {"method": "Perturbation theory in r²SCAN+rVV10 by our DFT code, on a shifted 2×2×2 mesh, with the ions' part from the harmonic modes at Γ. One soft mode can dominate that part in a cell.", "known_error": "These weren't themselves checked against measurements. In 356 oxide cells both constants were a median 2% above those of a method in VASP, whose static constant erred by about 25% against measured oxides. That one was 1.6 to 1.8 times too high for five of nine films with much La or Zr, and only 0.4 to 0.6 of the four highest measured constants, those of Nb₂O₅, SrTa₂O₆, LaLuO₃ and a bismuth borate.", "electronic_dielectric_constant": 4.03, "static_dielectric_constant": 16.6, "mean_born_charges_e": {"Al": 2.95, "Hf": 4.99, "O": -2.35, "Si": 3.46, "Zr": 4.97}}, "run_times": ["r²SCAN+rVV10 relaxation, perturbation theory with a field and Allen–Feldman sums in our DFT code (99 atoms): 781 s on 16 vCPUs (AMD EPYC)."]}